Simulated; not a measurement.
{"formula": "NaCeO2", "space_group": "I4_1/amd", "property": "band gap", "method": {"name": "HSE06, without phonons or spin–orbit coupling", "program": "dft", "known_error": "We have no test on such magnets, and in our tests on 44 magnetic insulators of 3d metals HSE06 missed the measured gap by 0.7 eV on average."}, "notes": ["Coordinates of k are in the reciprocal axes of the conventional cell.", "The remaining notes are on the crystal's structure and ground state.", "r²SCAN+U can choose the wrong magnetic order, or give one to a crystal that really has none."], "caution": "The crystal's structure or ground state is in some doubt; see the notes after the results.", "values": {"band_gap_eV": 2.56, "gap_type": "direct", "valence_top_at": "Γ", "conduction_bottom_at": "Γ", "least_direct_gap_eV": 2.56, "sizes_of_the_largest_moments_within_atomic_spheres_μB": {"Ce": 0.94}}, "measured": ["Measured: ordered moment 0.57 μB (for Ce, 1.5 K, neutron powder diffraction)."], "structure": {"origin_choice": 2, "cell": {"a": 4.776, "c": 11.037}, "sites": [["Na", "4a", 0, 0.75, 0.125], ["Ce", "4b", 0, 0.25, 0.375], ["O", "8e", 0, 0.25, 0.1555]], "relaxed_in": "r²SCAN+U (U = 1 eV on Ce)", "starting_structure": "a calculated one from the Materials Project"}, "ground_state": {"method": "r²SCAN+U", "program": "dft", "energy_above_hull_meV_per_atom": 0, "band_gap_eV": 1.2, "magnetic_order": "antiferromagnetic"}, "notes_on_the_results": {"notes": ["The valence bands are as high at the zone-boundary point k = (0.5, 0.5, 0), to within 0.01 eV.", "The remaining notes are on the crystal's structure and ground state.", "Learned potentials relaxed some other structures of this formula and put them higher, and DFT didn't calculate them, so one may still be lower."]}, "run_times": {"this_property": ["HSE06 single point with band energies (8 atoms, 75 k-points, bands at 4 k-points, spin-polarised): 1.7 min on 16 vCPUs (Intel Xeon)."]}}